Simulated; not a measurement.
{"formula": "Cu6ZnAl2", "space_group": "C2/c", "property": "plasma frequency and Fermi velocity", "method": {"name": "r²SCAN", "program": "The DFT code and BoltzTraP2 26.3.1", "known_error": "In our tests on 28 metals, its plasma frequencies missed the measured ones by 13% in the median and were mostly too high, most of all in the magnets Fe and FeSn, at 1.7 and 2.6 times the measured."}, "notes": ["BoltzTraP2 interpolated the bands from 5826 irreducible k-points. The sums over the Fermi surface are at 300 K, without spin–orbit coupling. The plasma frequency is Drude's, unscreened. All electrons are taken to have one mean free path λ, which isn't calculated. Correlations that make electrons heavier are left out."], "structure": {"cell": {"a": 11.846, "b": 8.614, "c": 4.395, "beta": 97.91}, "sites": [["Cu", "8f", 0.0551, 0.1254, 0.03], ["Cu", "8f", 0.1113, 0.3748, 0.3079], ["Cu", "8f", 0.2216, 0.3757, 0.8665], ["Zn", "4e", 0, 0.6243, 0.25], ["Al", "8f", 0.167, 0.1253, 0.5819]], "relaxed_in": "r²SCAN", "starting_structure": "a calculated one from the Alexandria database"}, "values": {"plasma_frequency_eV": 7.33, "rms_fermi_velocity_1e5_m_per_s": 10.6, "resistivity_times_mean_free_path_1e-16_ohm_m2": 9.98, "lowest_plasma_frequency_eV": 6.97, "highest_plasma_frequency_eV": 7.52, "resistivity_times_mean_free_path_along_best_axis_1e-16_ohm_m2": 9.36, "resistivity_times_mean_free_path_along_worst_axis_1e-16_ohm_m2": 10.9}, "ground_state": {"method": "r²SCAN", "program": "dft", "energy_above_hull_meV_per_atom": 52, "magnetic_order": "none"}, "notes_on_the_results": {"notes": ["The plasma frequency is 7.52 eV at 11° from the normal to the ab plane, 7.50 along b and 6.97 at 11° from a, with a root mean square of 7.33. On their own k-mesh, these sums have 0.23 states per eV and atom at the Fermi level.", "The resistivity times λ is 9.36 × 10⁻¹⁶ Ω m² at 2° from the normal to the ab plane, 9.85 along b and 10.9 at 2° from a, with a harmonic mean of 9.98."]}, "run_times": {"this_property": ["r²SCAN single point with band energies, 22 runs (18 atoms, 243 k-points): from 26 s (bands at 583 k-points) to 99 s (bands at 515 k-points) on 16 vCPUs, summing to 23 min.", "BoltzTraP2, band interpolation and Boltzmann transport, 4 runs (18 atoms): from 13 s (8 bands, 114 irreducible k-points) to 29 s (9 bands, 2,062 irreducible k-points) on 4 vCPUs (Intel Xeon), summing to 73 s.", "BoltzTraP2, band interpolation and Boltzmann transport (18 atoms, 9 bands, 5,826 irreducible k-points): 87 s on 32 vCPUs (Intel Xeon).", "Together these used 7.0 vCPU-hours."]}}